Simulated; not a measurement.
{"formula": "ZnTiSb2O6", "space_group": "P1", "property": "refractive index and optical absorption", "method": {"name": "r²SCAN by independent particles, moved to HSE06's gap, without excitons, local fields, phonons or spin–orbit coupling", "program": "dft", "known_error": "In our tests on 54 crystals with direct gaps over 1.2 eV, it missed the refractive index measured below the gap by 3% on average, while Abbe numbers were about a quarter too high, and absorption near the edge was often only half the measured."}, "notes": ["If p, d or f levels of Sb form a band edge, spin–orbit coupling mixes them, which can brighten a weak or forbidden transition, though not one that parity forbids, and can shrink the spread between polarisations.", "The onsets share the error of HSE06's gap. In our tests on 25 oxides of early transition metals to which it gave 2 to 4 eV, HSE06 missed the measured gap, mostly an edge of absorption, by 0.4 eV on average, and was usually too wide.", "Coordinates of k are in the reciprocal axes of the conventional cell.", "The remaining notes are on the crystal's structure and ground state.", "The gap in r²SCAN is typically 20 to 30% too narrow, by our tests."], "values": {"refractive_index_at_long_wavelengths": 2.2, "electronic_permittivity": 4.83, "refractive_index_at_589_nm": 2.28, "refractive_index_at_589_nm_by_polarisation": {"at 51° from a": 2.18, "at 21° from b": 2.29, "at 44° from c": 2.35}, "birefringence_at_long_wavelengths": 0.142, "birefringence_at_589_nm": 0.169, "abbe_number": 21, "onset_of_direct_absorption_at_1_per_μm_eV": 4.04, "onset_above_band_gap_eV": 0.23, "onset_of_direct_absorption_at_10_per_μm_eV": 4.27, "direct_absorption_at_589_nm_per_μm": 0, "efficiency_of_an_ideal_solar_cell_0.5_μm_thick_by_direct_absorption_percent": 0.0}, "structure": {"cell": {"a": 5.383, "b": 5.403, "c": 5.868, "alpha": 116.13, "beta": 113.65, "gamma": 91.84}, "sites": [["Zn", "1a", 0, 0, 0], ["Ti", "1a", 0.4858, 0.4484, 0.9703], ["Sb", "1a", 0.3461, 0.7213, 0.5621], ["Sb", "1a", 0.8652, 0.3061, 0.5548], ["O", "1a", 0.1335, 0.2289, 0.8601], ["O", "1a", 0.1585, 0.258, 0.4075], ["O", "1a", 0.178, 0.6877, 0.8367], ["O", "1a", 0.6268, 0.1341, 0.8705], ["O", "1a", 0.6402, 0.6235, 0.3508], ["O", "1a", 0.6665, 0.6425, 0.8399]], "relaxed_in": "r²SCAN", "starting_structure": "a calculated one from the Alexandria database"}, "ground_state": {"method": "r²SCAN", "program": "dft", "energy_above_hull_meV_per_atom": 77, "magnetic_order": "none"}, "notes_on_the_results": {"notes": ["Every transition is moved up by 0.89 eV, which makes the least direct gap 3.88 eV, as in HSE06. The band gap in HSE06 is 3.81 eV, and without phonons nothing is absorbed between the two.", "The transition across r²SCAN's least direct gap, at the zone-boundary point k = (0, 0.5, 0), is weak: its Kane energy 2|p|²/m is 0.15 eV, as a mean over polarisations. The first transition at that point whose mean Kane energy is 1 eV or more lies 0.72 eV higher.", "Some polarisation reaches 1 per μm at 3.92 eV, and at 4.15 eV all of them do, a spread of 0.23 eV. The first polarisation lies at 43° from b and the last at 11° from c, 87° apart.", "Up to 11 eV, the mean ε₂, smoothed by 0.1 eV, has peaks of 3.8 at 4.7 eV and 7.4 at 7.3 eV."]}, "run_times": {"this_property": ["HSE06 single point with band energies (10 atoms, 80 k-points, bands at 5 k-points): 47 s on 16 vCPUs (AMD EPYC).", "r²SCAN single point with independent-particle optics, 2 runs (10 atoms, 150 k-points): 39 s (1 k-point for the optics, 22 empty bands) and 6.5 min (35 empty bands, k·p interpolation between the k-points) on 4 vCPUs (AMD EPYC).", "Together these used 41 vCPU-minutes."]}}